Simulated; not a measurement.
{"formula": "Fr2HgPoS", "space_group": "P2_1/m", "property": "orbital make-up of the electronic states", "method": {"name": "r²SCAN+rVV10, with Löwdin's projections of the states", "program": "our DFT code", "known_error": "In our tests on 61 crystals, our DFT code and VASP agreed within 0.05 eV on a centre and 1 point on a share nine times in ten, but another choice of orbitals often changes a share by 10 to 60% of itself, and typically moves a centre by 0.1 eV, or by 0.3 for an early metal's d and 0.7 for a metal's p."}, "notes": ["Our DFT code projects the states on free atoms' orbitals, made orthogonal by Löwdin's method, and our own script averages over energy, so counts and shares are approximate.", "A shell's centre is the mean energy of the middle 80% of its filled states, over all its element's atoms, and its marks are the means around their 10% and 90% points. Its count includes its share of the bonds, so a formally empty shell has one too.", "Energies are from the valence-band top, and states are counted down to −17 eV. A shell may have gaps between its marks, so its centre is a mean and needn't be a level. Weight in a distant band can pull a mark far out, and the centre too.", "The shares of the highest filled and the lowest empty state are means over any states that are degenerate with them. Those within 0.3 eV can differ, since a flatter band nearby can outweigh that state.", "These states are calculated without spin–orbit coupling, which would split Hg 5d and Po 6p, and could mix or swap the make-up of the band edges.", "The remaining notes are on the crystal's structure and ground state.", "Nearly all the compounds of Fr and Po from which the hull is built are copies of like elements' compounds, so a missing competing phase is likelier than usual.", "The ground state's two gaps alone don't show whether spin–orbit coupling has inverted the bands.", "Without spin–orbit coupling, the gap in r²SCAN+rVV10 of a compound of Pb, Bi or Po can be far wider than the real one, as it is in PbTe and Bi₂Te₃.", "With spin–orbit coupling a gap in r²SCAN+rVV10 is usually too narrow, unless the bands are inverted, so it needn't be nearer the real one than the gap without."], "caution": "Some of these results are doubtful; see the notes after them.", "values": {"filled_shells": {"Hg 5d": {"electrons_per_atom": 9.9, "centre_eV": -6.66, "lower_mark_eV": -7.2, "upper_mark_eV": -6.4}, "Po 6p": {"electrons_per_atom": 4.9, "centre_eV": -1.31, "lower_mark_eV": -4.1, "upper_mark_eV": -0.5}, "S 3p": {"electrons_per_atom": 5.2, "centre_eV": -1.11, "lower_mark_eV": -4.1, "upper_mark_eV": -0.4}}, "shares_within_0.3_eV_of_the_valence_band_top_percent": {"S 3p": 49, "Po 6p": 41, "Hg 5d": 5, "the rest": 5}, "shares_within_0.3_eV_of_the_conduction_band_bottom_percent": {"Po 6p": 24, "S 3p": 13, "Hg 5d": 1, "the rest": 62}, "shares_of_the_highest_filled_state_percent": {"Po 6p": 47, "S 3p": 45, "Hg 5d": 5, "the rest": 3}, "shares_of_the_lowest_empty_state_percent": {"Po 6p": 23, "S 3p": 9, "Hg 5d": 1, "the rest": 67}}, "structure": {"cell": {"a": 8.486, "b": 4.81, "c": 11.479, "beta": 106.53}, "sites": [["Fr", "2e", 0.1781, 0.25, 0.3923], ["Fr", "2e", 0.2353, 0.25, 0.9702], ["Hg", "2e", 0.5304, 0.25, 0.742], ["Po", "2e", 0.6706, 0.25, 0.3058], ["S", "2e", 0.826, 0.25, 0.825]], "relaxed_in": "r²SCAN+rVV10", "starting_structure": "a guess, made by putting other elements into another crystal's structure, with its cell estimated from like compounds, by learned potentials and a fit to DFT's volumes"}, "ground_state": {"method": "r²SCAN+rVV10", "program": "our DFT code", "energy_above_hull_meV_per_atom": 0, "magnetic_order": "none"}, "notes_on_the_results": {"notes": ["The rest of the states lies in shells that aren't named, such as most elements' outer s, or in no orbital, as between the atoms. At the conduction-band bottom it is so large that the named shells are a poor description. Most metals' empty p shells aren't projected on, so their neighbours' counts and shares take in part of that weight."]}, "run_times": {"this_property": ["Our DFT code, r²SCAN+rVV10 single point with density of states (10 atoms, 72 k-points, 420-point k-mesh for the density of states): 28 s on 16 vCPUs (AMD EPYC)."]}}